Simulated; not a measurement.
{"material": "amorphous In₇₈Ge₂₂ oxide", "family": "amorphous oxide semiconductors", "design": {"base": "In", "second": "Ge", "second_percent": 22, "third": null, "third_percent": 0, "fourth": null, "fourth_percent": 0}, "nominal_atomic_percent": {"Ge": 8.43, "In": 29.89, "O": 61.69}, "method": "One cell of this glass, which learned potentials quenched from the melt and DFT then relaxed. One cell's values scatter about the glass's. Springs kept the hot anions from pairing. So fast a quench leaves more disorder than a real glass has, and the composition may really crystallise or unmix. VASP then calculated the cells in r²SCAN+rVV10 at one k-point, without spin. A cell counts as relaxed if no force is over 0.15 eV/Å. A learned potential proposes how the ions follow a strain or a field, and directions in which it slides are pinned. That can leave one cell's modulus a fifth too high. The moduli are Voigt's averages, an upper bound. Neighbours are counted within 1.32 times the cation's usual distance to its three nearest anions, and their means are over the cations. The mean bond length averages each kind of bond's median. The formation energy is from the elements' crystals and molecules, whose runs had their own cutoff and k-meshes, with no correction. The electrons' responses are plain r²SCAN's. The spectrum is of independent electrons on a finer mesh, with the empty bands raised by HSE06's shift. Tauc's line is fitted where α is 30,000 to 200,000 per cm, and no gap is given where it ends well below the cells' lowest transitions. The index is at 633 nm, from ε∞ in a finite field, with that spectrum's dispersion.", "check_against_measurements": {"summary": "Against measurements on dense films and bulk glasses of oxides and oxynitrides, this method's mean error, and its root-mean-square error in a change, were: density 1% low and 5% (45 cases); Young's modulus 18% low and 21% (29 cases); index 1% high and 3% (34 cases); dielectric constant κ 3% low and 37% (76 cases); Tauc gap 13% low and 23% (31 cases, and 1 with no value). Over amorphous materials of all sorts, they were 1% high and 2% for 50 bond lengths, and 1% high and 13% for 53 coordination numbers. No formation energy or thermal conductivity was compared.", "properties": {"density": {"bar": "met", "least_change_taken_as_resolved": "12%"}, "Young's modulus": {"bar": "missed, with an error in a change of 21% (23% among films), against a bar of 11% and 64% for predicting no change", "least_change_taken_as_resolved": "26%"}, "refractive index": {"bar": "missed, with an error in a change of 4.1% among films, against a bar of 3.5% and 19% for predicting no change", "least_change_taken_as_resolved": "7%"}, "dielectric constant κ": {"bar": "missed, with an error in a change of 37% (45% among films), against a bar of 15% and 90% for predicting no change", "least_change_taken_as_resolved": "57%"}, "mean bond length": {"bar": "missed, with an error in a change of 2.7% among films, against a bar of 2% and 22% for predicting no change", "least_change_taken_as_resolved": "4%"}, "mean coordination number": {"bar": "missed, with an error in a change of 13% (15% among films), against a bar of 10% and 69% for predicting no change", "least_change_taken_as_resolved": "17%"}}}, "atoms_in_the_cell": {"Ge": 9, "In": 30, "O": 63}, "density_g_per_cm3": 6.192, "youngs_modulus_gpa": 94.109, "mean_coordination": 5.359, "mean_bond_length_angstrom": 2.086, "formation_energy_ev_per_atom": -1.77, "bulk_modulus_gpa": 110.004, "shear_modulus_gpa": 34.665, "failures": [], "structure_from_the_learned_potential": {"cubic_cell_side_angstrom": 11.138, "positions_angstrom": {"Ge": [[2.774, 3.639, 3.748], [9.284, 5.253, 3.95], [7.233, 0.611, 3.882], [4.629, 7.119, 4.415], [2.27, 6.441, 2.017], [0.446, 0.52, 1.808], [1.658, 6.185, 8.48], [4.523, 1.386, 9.908], [4.142, 9.793, 6.565]], "In": [[4.034, 1.095, 2.277], [2.145, 9.275, 3.518], [4.183, 4.937, 7.161], [10.386, 10.073, 10.008], [1.016, 2.987, 8.806], [3.522, 3.763, 11.134], [1.295, 6.098, 5.054], [5.628, 9.165, 1.739], [4.753, 6.786, 10.37], [0.639, 8.842, 6.583], [6.611, 7.281, 7.37], [8.406, 7.236, 1.009], [6.405, 1.558, 7.091], [1.709, 0.02, 8.541], [3.369, 2.028, 5.999], [7.88, 8.412, 4.058], [9.107, 4.056, 6.729], [0.109, 1.287, 5.187], [5.745, 5.329, 1.759], [8.3, 10.854, 1.026], [7.256, 4.479, 9.609], [9.233, 7.067, 9.066], [6.376, 9.937, 9.587], [0.755, 7.497, 10.866], [6.139, 3.726, 4.46], [8.581, 2.975, 1.601], [0.611, 3.882, 1.449], [8.996, 1.727, 9.082], [2.847, 9.861, 0.215], [8.91, 10.001, 6.676]], "O": [[4.999, 6.618, 6.061], [6.96, 1.87, 5.044], [1.74, 1.708, 7.253], [0.783, 11.044, 3.463], [8.138, 0.49, 7.53], [8.055, 8.165, 6.091], [10.88, 10.693, 6.251], [5.344, 9.148, 7.644], [0.088, 6.269, 9.204], [5.08, 3.222, 6.432], [7.915, 9.049, 2.031], [2.447, 9.862, 7.13], [11.13, 0.871, 9.333], [4.306, 2.592, 3.897], [0.787, 5.956, 1.109], [0.766, 8.144, 4.627], [3.618, 5.779, 1.093], [1.265, 9.42, 9.989], [3.843, 2.817, 9.179], [4.598, 0.37, 6.353], [8.187, 5.733, 7.853], [4.636, 1.92, 0.451], [6.854, 3.763, 2.454], [5.859, 8.037, 3.572], [8.529, 10.954, 10.085], [2.247, 4.622, 7.999], [5.462, 4.694, 10.882], [6.297, 10.631, 0.423], [10.451, 10.571, 1.025], [9.83, 2.661, 5.345], [10.783, 2.085, 1.722], [9.837, 4.365, 2.531], [2.642, 6.837, 9.769], [10.207, 3.37, 8.386], [1.899, 8.183, 1.492], [7.375, 8.197, 9.138], [3.023, 7.154, 3.556], [9.887, 8.144, 10.887], [1.629, 5.04, 3.194], [10.444, 5.509, 5.253], [10.196, 8.843, 8.073], [8.494, 5.776, 10.706], [8.767, 6.742, 3.111], [1.868, 2.261, 4.503], [2.872, 4.595, 5.343], [5.772, 0.067, 3.122], [1.492, 3.649, 10.69], [8.214, 2.815, 10.742], [4.58, 8.795, 10.826], [8.111, 10.443, 4.658], [5.01, 5.428, 3.717], [2.693, 3.135, 2.002], [8.307, 1.125, 2.56], [3.676, 10.068, 2.23], [6.239, 7.146, 0.928], [5.419, 5.902, 8.562], [1.687, 7.026, 6.939], [5.92, 0.815, 9.047], [3.83, 8.92, 5.064], [2.019, 0.544, 1.039], [3.407, 0.041, 9.737], [7.927, 4.771, 4.992], [7.531, 3.101, 8.012]]}}, "structure_relaxed_by_dft": {"cubic_cell_side_angstrom": 11.105, "positions_angstrom": {"Ge": [[2.778, 3.634, 3.732], [9.248, 5.235, 3.948], [7.241, 0.608, 3.873], [4.613, 7.094, 4.408], [2.259, 6.425, 2.012], [0.437, 0.509, 1.806], [1.659, 6.162, 8.456], [4.536, 1.39, 9.879], [4.144, 9.758, 6.547]], "In": [[4.045, 1.079, 2.274], [2.137, 9.249, 3.508], [4.173, 4.903, 7.161], [10.344, 10.037, 9.968], [0.985, 2.975, 8.78], [3.514, 3.762, 11.098], [1.283, 6.069, 5.051], [5.621, 9.142, 1.739], [4.749, 6.772, 10.342], [0.643, 8.817, 6.569], [6.589, 7.24, 7.354], [8.383, 7.209, 1.011], [6.382, 1.56, 7.063], [1.702, 0.021, 8.515], [3.354, 2.022, 5.975], [7.873, 8.393, 4.04], [9.056, 4.058, 6.707], [0.087, 1.299, 5.173], [5.736, 5.319, 1.762], [8.251, 10.841, 0.999], [7.223, 4.455, 9.589], [9.198, 7.032, 9.053], [6.333, 9.885, 9.564], [0.748, 7.476, 10.835], [6.111, 3.712, 4.451], [8.563, 2.976, 1.589], [0.613, 3.872, 1.451], [8.954, 1.712, 9.047], [2.842, 9.83, 0.208], [8.882, 9.966, 6.664]], "O": [[4.98, 6.581, 6.053], [6.963, 1.872, 5.03], [1.736, 1.705, 7.233], [0.757, 10.996, 3.466], [8.131, 0.516, 7.467], [8.002, 8.145, 6.077], [10.861, 10.682, 6.27], [5.353, 9.116, 7.625], [0.081, 6.24, 9.174], [5.07, 3.209, 6.409], [7.89, 9.037, 2.01], [2.453, 9.823, 7.115], [11.081, 0.877, 9.311], [4.304, 2.563, 3.88], [0.773, 5.938, 1.1], [0.755, 8.118, 4.614], [3.616, 5.781, 1.081], [1.262, 9.395, 9.939], [3.871, 2.829, 9.138], [4.592, 0.367, 6.314], [8.151, 5.716, 7.829], [4.635, 1.923, 0.458], [6.849, 3.757, 2.457], [5.861, 7.983, 3.555], [8.474, 10.889, 10.021], [2.231, 4.589, 7.981], [5.462, 4.667, 10.864], [6.243, 10.633, 0.421], [10.404, 10.544, 1.003], [9.811, 2.718, 5.288], [10.748, 2.081, 1.723], [9.81, 4.371, 2.517], [2.643, 6.815, 9.747], [10.155, 3.365, 8.351], [1.884, 8.173, 1.483], [7.332, 8.132, 9.15], [3.012, 7.144, 3.539], [9.85, 8.115, 10.857], [1.614, 5.03, 3.191], [10.392, 5.523, 5.267], [10.155, 8.797, 8.048], [8.477, 5.723, 10.697], [8.746, 6.728, 3.099], [1.854, 2.248, 4.47], [2.865, 4.571, 5.34], [5.778, 0.045, 3.121], [1.486, 3.628, 10.653], [8.173, 2.773, 10.71], [4.572, 8.782, 10.76], [8.144, 10.414, 4.637], [4.958, 5.392, 3.699], [2.698, 3.147, 1.979], [8.296, 1.13, 2.541], [3.677, 10.025, 2.228], [6.22, 7.134, 0.92], [5.398, 5.871, 8.55], [1.704, 7.011, 6.92], [5.917, 0.796, 9.004], [3.839, 8.888, 5.041], [2.019, 0.537, 1.048], [3.397, 0.059, 9.715], [7.869, 4.785, 4.985], [7.488, 3.099, 7.991]]}}, "run_times": ["melt and quench on the learned potential PET-MAD-S 1.6 (with VASP's single points, to correct its pressure), 6 runs (99 to 102 atoms): 2,870 to 4,534 s each on 16 vCPUs (AMD EPYC, Intel Xeon).", "r²SCAN+rVV10 relaxation in VASP, 6 runs (99 to 102 atoms): 717 to 3,233 s each on 16 vCPUs (AMD EPYC, Intel Xeon).", "r²SCAN response to a field in VASP, 4 runs (99 to 102 atoms): 1,548 to 3,056 s each on 16 vCPUs (AMD EPYC, Intel Xeon).", "r²SCAN+rVV10 force constants in VASP, 4 runs (99 to 102 atoms): 1,427 to 2,346 s each on 16 vCPUs (AMD EPYC, Intel Xeon).", "r²SCAN+rVV10 elastic constants in VASP, 6 runs (99 to 102 atoms): 2,027 to 3,899 s each on 16 vCPUs (AMD EPYC, Intel Xeon).", "HSE06 levels in VASP, 4 runs (99 to 102 atoms): 296 to 429 s each on 16 vCPUs (AMD EPYC, Intel Xeon).", "r²SCAN optical spectrum in VASP, 4 runs (99 to 102 atoms): 1,671 to 2,185 s each on 16 vCPUs (AMD EPYC, Intel Xeon)."]}